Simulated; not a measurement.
{"formula": "Mo2NiPt8", "space_group": "C2/m", "property": "orbital make-up of the electronic states", "method": {"name": "r²SCAN, with Löwdin's projections of the states", "program": "our DFT code", "known_error": "In our tests on 61 crystals, our DFT code and VASP agreed within 0.05 eV on a centre and 1 point on a share nine times in ten, but another choice of orbitals often changes a share by 10 to 60% of itself, and typically moves a centre by 0.1 eV, or by 0.3 for an early metal's d and 0.7 for a metal's p."}, "notes": ["Our DFT code projects the states on free atoms' orbitals, made orthogonal by Löwdin's method, and our own script averages over energy, so counts and shares are approximate.", "A shell's centre is the mean energy of the middle 80% of its filled states, over all its element's atoms, and its marks are the means around their 10% and 90% points. Its count includes its share of the bonds, so a formally empty shell has one too.", "Energies are from the Fermi level, and states are counted down to −12 eV, or −17 for Mo 4d. A shell may have gaps between its marks, so its centre is a mean and needn't be a level. Weight in a distant band can pull a mark far out, and the centre too.", "Densities of states are of both spins, and are converged to about 5%, except beside narrow peaks and in dips. Those at the Fermi level are averaged over about 0.1 eV, so beside a steep edge they take in its tail.", "The rest of the states lies in shells that aren't named, such as most elements' outer s, or in no orbital, as between the atoms. Most metals' empty p shells aren't projected on, so their neighbours' counts and shares take in part of that weight.", "These states are calculated without spin–orbit coupling, which would split Pt 5d.", "The remaining notes are on the crystal's structure and ground state.", "r²SCAN can give a metal moments that are too large, or that the real one lacks, and can choose the wrong order."], "structure": {"cell": {"a": 14.099, "b": 3.888, "c": 6.184, "beta": 104.57}, "sites": [["Mo", "4i", 0.2725, 0, 0.3656], ["Ni", "2a", 0, 0, 0], ["Pt", "4i", 0.0941, 0, 0.4537], ["Pt", "4i", 0.1804, 0, 0.917], ["Pt", "4i", 0.3606, 0, 0.809], ["Pt", "4i", 0.4528, 0, 0.2661]], "relaxed_in": "r²SCAN", "starting_structure": "a calculated one from the Alexandria database"}, "values": {"filled_shells": {"Mo 4d": {"electrons_per_atom": 5.1, "centre_eV": -3.18, "lower_mark_eV": -6.4, "upper_mark_eV": -0.5}, "Ni 3d": {"electrons_per_atom": 8.7, "centre_eV": -1.95, "lower_mark_eV": -4.0, "upper_mark_eV": -0.6}, "Pt 5d": {"electrons_per_atom": 8.9, "centre_eV": -3.78, "lower_mark_eV": -6.3, "upper_mark_eV": -1.1}}, "states_at_the_fermi_level_per_eV_per_atom": 0.89, "mean_states_per_eV_per_atom_in_ranges_from_the_fermi_level": {"−1.5 to 0 eV": 1.08, "−0.3 to 0 eV": 0.87, "0 to 0.3 eV": 0.86, "0 to 1.5 eV": 0.72}, "shares_at_the_fermi_level_percent": {"Pt 5d": 59, "Mo 4d": 23, "Ni 3d": 10, "the rest": 8}, "states_at_the_fermi_level_per_eV_per_atom_of_its_element": {"Mo 4d": 1.13, "Ni 3d": 0.98, "Pt 5d": 0.72}}, "ground_state": {"method": "r²SCAN", "program": "our DFT code", "energy_above_hull_meV_per_atom": 51, "magnetic_order": "ferromagnetic"}, "notes_on_the_results": {"notes": ["Within 1.5 eV of the Fermi level the density of states, per eV and atom and averaged over about 0.1 eV, is highest (1.23) at −1.35 eV. Within 1.5 eV of the Fermi level it is lowest (0.51) at +1.00 eV."]}, "run_times": {"this_property": ["Our DFT code, r²SCAN single point with density of states (11 atoms, 600 k-points, 3,564-point k-mesh for the density of states, spin-polarised): 7.0 min on 16 vCPUs (Intel Xeon)."]}}